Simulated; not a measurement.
{"material": "amorphous Si₆₀Na₂₂Sr₁₁Y₇ oxide", "family": "silicate glasses and oxynitrides", "design": {"base": "Si", "second": "Sr", "second_percent": 11, "third": "Na", "third_percent": 22, "fourth": "Y", "fourth_percent": 7, "nitrogen": 0}, "nominal_atomic_percent": {"Na": 8.71, "O": 60.4, "Si": 23.76, "Sr": 4.36, "Y": 2.77}, "method": "The learned potential PET-MAD-S 1.6 cooled 6 melts of about 101 atoms (starting temperature 3600 to 4100 K) at 79 to 91 K/ps, with its pressure corrected to DFT's, to 45% of their starting temperature, and then to 300 K in a few ps. r²SCAN+rVV10 then relaxed each glass's atoms and volume at 0 K. Springs kept the hot anions from pairing. So fast a quench leaves more disorder than a real glass has, and the composition may really crystallise or unmix. VASP then calculated the cells in r²SCAN+rVV10 at one k-point, without spin. A cell counts as relaxed if no force is over 0.15 eV/Å. A learned potential proposes how the ions follow a strain or a field, and directions in which it slides are pinned. That can leave one cell's modulus a fifth too high. The moduli are Voigt's averages, an upper bound. Neighbours are counted within 1.32 times the cation's usual distance to its three nearest anions, and their means are over the cations. The mean bond length averages each kind of bond's median. The formation energy is from the elements' crystals and molecules, whose runs had their own cutoff and k-meshes, with no correction. The electrons' responses are plain r²SCAN's. The spectrum is of independent electrons on a finer mesh, with the empty bands raised by HSE06's shift. Tauc's line is fitted where α is 30,000 to 200,000 per cm, and no gap is given where it ends well below the cells' lowest transitions. The index is at 633 nm, from ε∞ in a finite field, with that spectrum's dispersion.", "check_against_measurements": {"summary": "Against measurements on dense films and bulk glasses of oxides and oxynitrides, this method's mean error, and its root-mean-square error in a change, were: density 1% low and 5% (45 cases); Young's modulus 18% low and 21% (29 cases); index 1% high and 3% (34 cases); dielectric constant κ 3% low and 37% (76 cases); Tauc gap 13% low and 23% (31 cases, and 1 with no value). Over amorphous materials of all sorts, they were 1% high and 2% for 50 bond lengths, and 1% high and 13% for 53 coordination numbers. No formation energy or thermal conductivity was compared.", "properties": {"density": {"bar": "met", "least_change_taken_as_resolved": "12%"}, "Young's modulus": {"bar": "missed, with an error in a change of 21% (23% among films), against a bar of 11% and 64% for predicting no change", "least_change_taken_as_resolved": "26%"}, "refractive index": {"bar": "missed, with an error in a change of 4.1% among films, against a bar of 3.5% and 19% for predicting no change", "least_change_taken_as_resolved": "7%"}, "dielectric constant κ": {"bar": "missed, with an error in a change of 37% (45% among films), against a bar of 15% and 90% for predicting no change", "least_change_taken_as_resolved": "57%"}, "Tauc gap": {"bar": "missed, with an error in a change of 23%, against a bar of 9% and 39% for predicting no change", "least_change_taken_as_resolved": "26%"}, "mean bond length": {"bar": "missed, with an error in a change of 2.7% among films, against a bar of 2% and 22% for predicting no change", "least_change_taken_as_resolved": "4%"}, "mean coordination number": {"bar": "missed, with an error in a change of 13% (15% among films), against a bar of 10% and 69% for predicting no change", "least_change_taken_as_resolved": "17%"}}}, "density_g_per_cm3": {"mean": 2.838, "standard_error": 0.024, "cells": 6}, "youngs_modulus_gpa": {"mean": 58.71, "standard_error": 4.472, "cells": 5}, "refractive_index": {"mean": 1.558, "standard_error": 0.003, "cells": 4}, "static_dielectric_constant": {"mean": 6.871, "standard_error": 0.152, "cells": 4}, "tauc_gap_ev": {"mean": 6.203, "standard_error": 0.031, "cells": 4}, "mean_coordination": {"mean": 4.746, "standard_error": 0.037, "cells": 6}, "mean_bond_length_angstrom": {"mean": 2.036, "standard_error": 0.008, "cells": 6}, "formation_energy_ev_per_atom": {"mean": -2.989, "standard_error": 0.008, "cells": 6}, "reuss_lower_bound_on_youngs_modulus_gpa": 47.576, "neighbours": {"Na": {"O": {"number": 5.302, "median_distance_angstrom": 2.438}}, "O": {"Na": {"number": 0.768, "median_distance_angstrom": 2.438}, "Si": {"number": 1.577, "median_distance_angstrom": 1.634}, "Sr": {"number": 0.481, "median_distance_angstrom": 2.577}, "Y": {"number": 0.287, "median_distance_angstrom": 2.264}}, "Si": {"O": {"number": 4.007, "median_distance_angstrom": 1.634}}, "Sr": {"O": {"number": 6.769, "median_distance_angstrom": 2.577}}, "Y": {"O": {"number": 6.176, "median_distance_angstrom": 2.264}}}, "spectrum": {"note": "Near and below the gap it includes the defect states that so fast a quench leaves.", "photon_energy_ev": [5.2, 5.7, 6.2, 6.7, 7.2, 7.7, 8.2, 8.7, 9.2], "epsilon_2": [0.001, 0.007, 0.038, 0.103, 0.201, 0.365, 0.654, 1.021, 1.403]}, "notes_on_the_results": {"remarks": ["Cell 1 gave no elastic constants. They came out unstable, which this method's noise can cause.", "HSE06's highest filled and lowest empty levels at Γ, which may be a defect's, lie 5.19, 5.33, 5.39, 5.55 eV apart in the cells. It puts the six levels on each side of the gap 1.11 eV further apart, on average, than r²SCAN does.", "Tauc's line is fitted to the cells' mean r²SCAN spectrum of independent electrons, raised by that much, where α is 30,000 to 200,000 cm⁻¹. α first reaches 10,000 cm⁻¹ at 6.35 eV and 100,000 cm⁻¹ at 7.95 eV.", "The cells' own indices are 1.558, 1.566, 1.557, 1.552, and those cells' mean density is 2.870 g/cm³."]}, "run_times": ["melt and quench on the learned potential PET-MAD-S 1.6 (with VASP's single points, to correct its pressure), 6 runs (99 to 103 atoms): 3,937 to 8,478 s each on 4 vCPUs (AMD EPYC, Intel Xeon).", "r²SCAN+rVV10 relaxation in VASP, 6 runs (99 to 103 atoms): 788 to 7,534 s each on 16 vCPUs (AMD EPYC, Intel Xeon).", "r²SCAN response to a field in VASP, 4 runs (99 to 103 atoms): 1,985 to 2,696 s each on 16 vCPUs (AMD EPYC).", "r²SCAN+rVV10 force constants in VASP, 4 runs (99 to 103 atoms): 1,210 to 1,617 s each on 16 vCPUs (AMD EPYC).", "r²SCAN+rVV10 elastic constants in VASP, with no result: 1,996 s on 16 vCPUs (AMD EPYC).", "HSE06 levels in VASP, 4 runs (99 to 103 atoms): 190 to 366 s each on 16 vCPUs (AMD EPYC, Intel Xeon).", "r²SCAN optical spectrum in VASP, 4 runs (99 to 103 atoms): 738 to 917 s each on 16 vCPUs (AMD EPYC).", "r²SCAN response to a field in VASP (again, by damped steps, as the Born charges had missed their sum rule) (103 atoms): 1,936 s on 16 vCPUs (AMD EPYC).", "r²SCAN+rVV10 elastic constants in VASP, 5 runs (99 to 103 atoms): 1,573 to 3,048 s each on 16 vCPUs (AMD EPYC)."]}